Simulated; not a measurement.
{"conductor": "Ta (bcc)", "boundary": "Σ11 (7 7 10)/(1 1 14)[1-10] asymmetric tilt boundary", "disorientation_deg": 50.5, "series": ["The resistance of grain boundaries in Ta (bcc): the misorientation of the (113) twin, on other planes through [1-10]", "The resistance of the Σ11 (7 7 10)/(1 1 14)[1-10] asymmetric tilt boundary in cubic conductors"], "method": "Landauer transmission at zero bias between two semi-infinite perfect crystals, from plane-wave PAW DFT in our DFT code, in r²SCAN, PBEsol, LAK (the meta-GGA of Lebeda, Aschebrock and Kümmel) and PBEsol+SOC (with spin–orbit coupling), all on one structure. The junction's potential comes from a slab of 237 atoms, with about 15 Å or more of each crystal, k-points that span 38 Å or more, a Gaussian smearing of 0.1 eV and no search for lower electronic states. Each crystal's potential comes from a bulk run of its own. The plane waves fade out smoothly around 330 eV in r²SCAN, 300 eV in PBEsol, 570 eV in LAK and 300 eV in PBEsol+SOC. The conductance per area, G, is averaged over the electrons' energies at 300 K, with the atoms at rest, and is summed over 131 inequivalent k-points in r²SCAN, which the program refined. With G₁ and G₂ the perfect crystals' ballistic conductances, the specific resistance is 1/G − (1/G₁ + 1/G₂)/2, a formula that takes the arriving electrons' directions to be randomised. 1 fΩ m² is 10⁻¹⁵ Ω m². In r²SCAN, PBEsol, LAK and PBEsol+SOC we left out the program's second self-consistent run, at 300 K and on refined k-points.", "structure_found_by": "The clean boundary is flat, ordered and at 0 K. 5,454 trials on interatomic potentials, ranked by the learned potential PET-MAD, proposed its forms. r²SCAN relaxed the best in a periodic bicrystal, whose boundaries are about 14 Å apart, and this is the lowest that ended soundly, or the simplest that ties with it. It was then set between two perfect crystals at r²SCAN's lattice, which were held at the offset of that bicrystal's grains, and r²SCAN relaxed the 26 Å between them again, in a slab with about 7 Å or more of each.", "tests": "On 15 ordered grain boundaries in 11 conductors, 25 Å of each crystal in the slab changed the resistance by at most 0.5%. Relaxing a region about 10 Å thicker around each of those boundaries changed its resistance by at most 2%. As a second code, SIESTA with TBtrans repeated 200 of our smaller ordered boundaries in PBEsol, on the same structures and by the same formula. Of those, 95 had a guest, and 183 were drawn at random. It gave no result on 2 more. Our DFT code's whole resistance differed from SIESTA's by a median 1.3%, and by at most 20%.", "lab_check": "This method missed its lab check. As a share of what measured polycrystals show for each boundary crossed, which is itself uncertain by up to twofold, the median resistance of clean coincidence boundaries was about 90% in Al, 20% in Cu and 20% in Ni. Against less certain measurements it was about 50% in Au and 80% in Mo. Aluminium's coherent twin resisted 9 times as much as in its one measurement, in each of two programs. Earlier studies by this method missed too, as real boundaries in bulk metals resisted more than the calculated ones.", "doubts": ["Some of these results are doubtful; see the notes after them."], "results": {"r²SCAN": {"specific_resistance_fOhm_m2": 0.818, "conductance_per_fOhm_m2": 0.7186, "perfect_crystal's_ballistic_conductance_per_fOhm_m2": {"lower grain": 1.72, "upper grain": 1.77}, "percent_of_channels_reflected": {"lower grain": 58.2, "upper grain": 59.3}, "percent_that_must_reflect_for_want_of_a_channel_at_the_same_wavevector_of_this_cell": {"lower grain": 6.0, "upper grain": 9.0}, "program's_estimate_of_the_k_sum's_error_in_the_conductance_percent": 0.6}, "PBEsol": {"specific_resistance_fOhm_m2": 0.769, "conductance_per_fOhm_m2": 0.7532, "perfect_crystal's_ballistic_conductance_per_fOhm_m2": {"lower grain": 1.77, "upper grain": 1.81}, "percent_of_channels_reflected": {"lower grain": 57.4, "upper grain": 58.4}, "percent_that_must_reflect_for_want_of_a_channel_at_the_same_wavevector_of_this_cell": {"lower grain": 6.0, "upper grain": 9.0}, "program's_estimate_of_the_k_sum's_error_in_the_conductance_percent": 0.7}, "LAK": {"specific_resistance_fOhm_m2": 0.887, "conductance_per_fOhm_m2": 0.6715, "perfect_crystal's_ballistic_conductance_per_fOhm_m2": {"lower grain": 1.63, "upper grain": 1.69}, "percent_of_channels_reflected": {"lower grain": 58.9, "upper grain": 60.2}, "percent_that_must_reflect_for_want_of_a_channel_at_the_same_wavevector_of_this_cell": {"lower grain": 7.0, "upper grain": 10.0}, "program's_estimate_of_the_k_sum's_error_in_the_conductance_percent": 0.5}, "PBEsol+SOC": {"specific_resistance_fOhm_m2": 0.782, "conductance_per_fOhm_m2": 0.7445, "perfect_crystal's_ballistic_conductance_per_fOhm_m2": {"lower grain": 1.76, "upper grain": 1.8}, "percent_of_channels_reflected": {"lower grain": 57.6, "upper grain": 58.7}, "percent_that_must_reflect_for_want_of_a_channel_at_the_same_wavevector_of_this_cell": {"lower grain": 6.0, "upper grain": 9.0}, "program's_estimate_of_the_k_sum's_error_in_the_conductance_percent": 0.6}}, "range_across_methods_as_percent_of_their_mean": 14.5, "resistivity_that_one_such_boundary_across_a_line_every_10_nm_would_add_uOhm_cm": {"r²SCAN": 8.18, "PBEsol": 7.69, "LAK": 8.87, "PBEsol+SOC": 7.82}, "copper_calculated_likewise": {"boundary": "Σ5 (210)[001] symmetric tilt boundary", "specific_resistance_fOhm_m2": {"r²SCAN": 0.142, "PBEsol": 0.14, "LAK": 0.146}, "this_boundary's_over_that": {"r²SCAN": 5.8, "PBEsol": 5.5, "LAK": 6.1}}, "the_boundary": {"about": "In r²SCAN, for the clean boundary in the periodic bicrystal. A bond joins atoms within 3.99 Å. An atom is disturbed if its neighbours lie, as a root mean square, over a tenth of the shortest bond from their places in either grain. The grains are distorted even in their middles, so the bicrystal's two boundaries interact. ", "lattice_constants_A": [3.305, 3.305, 3.305], "energy_J_m2": 1.374, "excess_volume_A3_per_A2": 0.2, "repeat's_area_A2": 76.8, "the_boundary's_plane_is": "no mirror or glide plane", "disturbed_atoms_per_nm2": 29.9, "net_bonds_missing_per_nm2": 5.2, "shortest_distances_A": {"bicrystal": {"Ta–Ta": 2.54}, "bulk": {"Ta–Ta": 2.86}}}, "its_electrons": {"method": "r²SCAN", "percent_reflected_at_0.15_eV_below_the_Fermi_level_at_it_and_0.15_eV_above": [59, 59, 59], "least_and_most_Bader_charge_e": {"between_the_crystals": {"Ta": [-0.37, 0.3]}, "in_the_lower_crystal": {"Ta": -0.01}}}, "structure": {"repeat_in_the_plane_A": [[4.6737, 0.0, 0.0], [0.0, 16.4413, 0.0]], "lower_crystal": {"fills_the_heights_below_A": 1.256, "vectors_A": [[-4.6737, 0.0, 0.0], [0.0, -16.4413, 0.0], [2.3369, -6.809, 0.2349]], "atoms_A": [["Ta", 3.505, 4.816, 7.48]]}, "atoms_between_A": [["Ta", 3.505, 0.984, 1.373], ["Ta", 1.168, 10.619, 1.631], ["Ta", 3.505, 3.815, 1.839], ["Ta", 1.168, 13.438, 2.078], ["Ta", 3.505, 6.656, 2.294], ["Ta", 1.168, 16.268, 2.538], ["Ta", 3.505, 9.473, 2.811], ["Ta", 1.168, 2.653, 3.011], ["Ta", 3.505, 12.282, 3.275], ["Ta", 1.168, 5.499, 3.465], ["Ta", 3.505, 15.109, 3.721], ["Ta", 1.168, 8.329, 3.983], ["Ta", 3.505, 1.489, 4.209], ["Ta", 1.168, 11.127, 4.493], ["Ta", 3.505, 4.335, 4.633], ["Ta", 1.168, 13.945, 4.893], ["Ta", 3.505, 7.179, 5.108], ["Ta", 1.168, 0.32, 5.371], ["Ta", 3.505, 9.974, 5.684], ["Ta", 1.168, 3.149, 5.778], ["Ta", 3.505, 12.784, 6.082], ["Ta", 1.168, 6.028, 6.244], ["Ta", 3.505, 15.61, 6.529], ["Ta", 1.168, 8.835, 6.844], ["Ta", 3.505, 1.967, 7.015], ["Ta", 1.168, 11.607, 7.333], ["Ta", 3.505, 4.852, 7.375], ["Ta", 1.168, 14.443, 7.683], ["Ta", 3.505, 7.688, 7.957], ["Ta", 1.168, 0.781, 8.25], ["Ta", 1.168, 3.629, 8.464], ["Ta", 3.505, 10.441, 8.616], ["Ta", 3.505, 13.268, 8.832], ["Ta", 1.168, 6.522, 9.06], ["Ta", 3.505, 16.069, 9.405], ["Ta", 3.505, 2.408, 9.782], ["Ta", 1.168, 9.281, 9.786], ["Ta", 3.505, 5.322, 10.11], ["Ta", 1.168, 12.038, 10.13], ["Ta", 1.168, 14.929, 10.505], ["Ta", 3.505, 8.115, 10.883], ["Ta", 1.168, 4.099, 11.014], ["Ta", 1.168, 1.247, 11.291], ["Ta", 3.505, 13.717, 11.451], ["Ta", 3.505, 10.854, 11.702], ["Ta", 1.168, 6.89, 11.875], ["Ta", 3.505, -0.041, 12.337], ["Ta", 3.505, 2.765, 12.478], ["Ta", 1.168, 9.56, 12.764], ["Ta", 1.168, 12.38, 12.836], ["Ta", 3.505, 5.712, 12.916], ["Ta", 1.168, 15.272, 13.428], ["Ta", 1.168, 3.983, 13.55], ["Ta", 3.505, 8.401, 13.895], ["Ta", 3.505, 13.484, 14.003], ["Ta", 1.168, 6.507, 14.652], ["Ta", 1.168, 1.456, 14.712], ["Ta", 3.505, 3.931, 15.049], ["Ta", 3.505, 15.886, 15.25], ["Ta", 3.505, 10.991, 15.274], ["Ta", 1.168, 13.33, 15.537], ["Ta", 1.168, 8.993, 15.719], ["Ta", 3.505, 6.568, 16.195], ["Ta", 1.168, 4.116, 16.519], ["Ta", 3.505, 1.774, 16.675], ["Ta", 1.168, 15.96, 16.831], ["Ta", 3.505, 13.531, 17.067], ["Ta", 1.168, 11.256, 17.298], ["Ta", 3.505, 9.067, 17.423], ["Ta", 1.168, 6.718, 17.76], ["Ta", 3.505, 4.356, 18.078], ["Ta", 1.168, 1.96, 18.299], ["Ta", 3.505, 16.089, 18.462], ["Ta", 1.168, 13.79, 18.695], ["Ta", 3.505, 11.45, 18.95], ["Ta", 1.168, 9.174, 19.137], ["Ta", 3.505, 6.894, 19.398], ["Ta", 1.168, 4.505, 19.679], ["Ta", 3.505, 2.162, 19.929], ["Ta", 1.168, 16.285, 20.134], ["Ta", 3.505, 13.945, 20.35], ["Ta", 1.168, 11.638, 20.592], ["Ta", 3.505, 9.348, 20.819], ["Ta", 1.168, 7.032, 21.044], ["Ta", 3.505, 4.682, 21.301], ["Ta", 1.168, 2.346, 21.573], ["Ta", 3.505, 0.012, 21.778], ["Ta", 1.168, 14.129, 22.001], ["Ta", 3.505, 11.816, 22.257], ["Ta", 1.168, 9.498, 22.48], ["Ta", 3.505, 7.18, 22.694], ["Ta", 1.168, 4.858, 22.939], ["Ta", 3.505, 2.517, 23.191], ["Ta", 1.168, 0.181, 23.427], ["Ta", 3.505, 14.315, 23.648], ["Ta", 1.168, 11.984, 23.892], ["Ta", 3.505, 9.661, 24.128], ["Ta", 1.168, 7.345, 24.358], ["Ta", 3.505, 5.021, 24.59], ["Ta", 1.168, 2.691, 24.832], ["Ta", 3.505, 0.363, 25.079], ["Ta", 1.168, 14.482, 25.302], ["Ta", 3.505, 12.157, 25.533], ["Ta", 1.168, 9.829, 25.773], ["Ta", 3.505, 7.508, 26.004], ["Ta", 1.168, 5.186, 26.235], ["Ta", 3.505, 2.859, 26.479], ["Ta", 1.168, 0.531, 26.716], ["Ta", 3.505, 14.65, 26.951]], "upper_crystal": {"fills_the_heights_above_A": 27.061, "vectors_A": [[4.6737, 0.0, 0.0], [0.0, 16.4413, 0.0], [-2.3369, -2.325, 0.2349]], "atoms_A": [["Ta", 3.505, 9.336, 20.837]]}}, "notes_on_the_results": {"doubts": ["A lower candidate was set aside, since its grains had distorted to their middles or its relaxation hadn't ended.", "The bicrystal in which it was searched was distorted even in its grains' middles, so thicker grains may have another form.", "In the transmission's longer slab r²SCAN leaves a force of 0.11 eV/Å on a relaxed atom."]}, "run_times": ["r²SCAN relaxation between two leads, in our DFT code (169 atoms): 36 s on one H100.", "r²SCAN transmission in our DFT code (237 atoms): 385 s on one H100.", "PBEsol transmission in our DFT code (237 atoms): 349 s on one H100.", "LAK transmission in our DFT code, in which at least one calculation stopped for want of memory: 1,218 s on 32 vCPUs (AMD EPYC 9755).", "LAK transmission in our DFT code (237 atoms): 384 s on one H100.", "PBEsol+SOC transmission in our DFT code (237 atoms): 2,527 s on one H100."]}